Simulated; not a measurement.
{"formula": "La5Mg4Al4", "space_group": "I4/m", "property": "plasma frequency and Fermi velocity", "method": {"name": "r²SCAN", "program": "The DFT code and BoltzTraP2 26.3.1", "known_error": "In our tests on 28 metals, its plasma frequencies missed the measured ones by 13% in the median and were mostly too high, most of all in the magnets Fe and FeSn, at 1.7 and 2.6 times the measured."}, "notes": ["BoltzTraP2 interpolated the bands from 644 irreducible k-points. The sums over the Fermi surface are at 300 K, without spin–orbit coupling. The plasma frequency is Drude's, unscreened. All electrons are taken to have one mean free path λ, which isn't calculated. Correlations that make electrons heavier are left out.", "These are the figures of the magnetic order that is given, and can change much with that order."], "caution": "The crystal's structure or ground state is in some doubt; see the notes after the results.", "structure": {"cell": {"a": 12.472, "c": 4.663}, "sites": [["La", "2a", 0, 0, 0], ["La", "8h", 0.2954, 0.3654, 0], ["Mg", "8h", 0.1045, 0.5747, 0], ["Al", "8h", 0.0532, 0.2585, 0]], "relaxed_in": "r²SCAN", "starting_structure": "a calculated one from the Alexandria database"}, "values": {"plasma_frequency_eV": 2.24, "rms_fermi_velocity_1e5_m_per_s": 2.78, "resistivity_times_mean_free_path_1e-16_ohm_m2": 30.3, "lowest_plasma_frequency_eV": 2.16, "highest_plasma_frequency_eV": 2.41, "resistivity_times_mean_free_path_along_best_axis_1e-16_ohm_m2": 26.4, "resistivity_times_mean_free_path_along_worst_axis_1e-16_ohm_m2": 32.7, "spin_polarisation_of_current_percent": -2}, "ground_state": {"method": "r²SCAN", "program": "dft", "energy_above_hull_meV_per_atom": 76, "magnetic_order": "ferromagnetic", "kind_of_order_is_decided_in_this_method": false}, "notes_on_the_results": {"notes": ["The plasma frequency is 2.16 eV in the ab plane and 2.41 along c, with a root mean square of 2.24.", "The resistivity times λ is 32.7 × 10⁻¹⁶ Ω m² in the ab plane and 26.4 along c, with a harmonic mean of 30.3.", "The mean plasma frequency is 1.57 eV for the majority spin and 1.61 eV for the minority spin, which add in squares. In these sums the two spins have 0.43 and 0.26 states per eV and atom, with root-mean-square velocities of 2.46 and 3.23 × 10⁵ m/s. With one relaxation time, the current's spin polarisation is 2%, in favour of the minority spin.", "The remaining notes are on the crystal's structure and ground state.", "The magnetic order is undecided, since the lowest states are too close to rank with confidence. DFT often gives a metal weak moments that the real one lacks, so this one's may not be real."]}, "run_times": {"this_property": ["r²SCAN single point with band energies, 7 runs (13 atoms, 320 k-points, spin-polarised): from 36 s (bands at 34 k-points) to 1.8 min (bands at 644 k-points) on 16 vCPUs (AMD EPYC), summing to 7.8 min.", "BoltzTraP2, band interpolation and Boltzmann transport, 4 runs (13 atoms): from 3 s (19 bands, 34 irreducible k-points) to 6 s (20 bands, 644 irreducible k-points) on 4 vCPUs (AMD EPYC), summing to 16 s.", "Together these used 2.1 vCPU-hours."]}}